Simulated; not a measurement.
{"formula": "Na2AgMnF8", "space_group": "Cmmm", "property": "refractive index and optical absorption", "method": {"name": "r²SCAN+U by independent particles, moved to HSE06's gap, without excitons, local fields, phonons or spin–orbit coupling", "program": "dft", "known_error": "We have no test on magnets, and in our tests on 54 other crystals with direct gaps over 1.2 eV, it missed the refractive index measured below the gap by 3% on average."}, "notes": ["The onsets share the error of HSE06's gap. In our tests on 44 magnetic insulators of 3d metals, HSE06 missed the measured gap, mostly an edge of absorption, by 0.7 eV on average, and was usually too wide.", "The remaining notes are on the crystal's structure and ground state.", "r²SCAN+U can choose the wrong magnetic order, or give one to a crystal that really has none."], "caution": "Some of these results are doubtful; see the notes after them.", "structure": {"cell": {"a": 6.767, "b": 7.045, "c": 6.78}, "sites": [["Na", "4k", 0, 0, 0.2565], ["Ag", "2b", 0.5, 0, 0], ["Mn", "2c", 0.5, 0, 0.5], ["F", "4g", 0.2046, 0, 0], ["F", "4h", 0.2334, 0, 0.5], ["F", "8n", 0, 0.3234, 0.3044]], "relaxed_in": "r²SCAN+U (U = 1.7 eV on Mn)", "starting_structure": "a calculated one from the Alexandria database"}, "values": {"refractive_index_at_long_wavelengths": 1.6, "electronic_permittivity": 2.55, "refractive_index_at_589_nm": 1.64, "refractive_index_at_589_nm_by_polarisation": {"along a": 1.77, "along b": 1.52, "along c": 1.63}, "birefringence_at_long_wavelengths": 0.185, "birefringence_at_589_nm": 0.249, "abbe_number": 12, "onset_of_direct_absorption_at_1_per_μm_eV": 3.04, "onset_above_band_gap_eV": 0.16, "onset_of_direct_absorption_at_10_per_μm_eV": 3.05, "direct_absorption_at_589_nm_per_μm": 0, "efficiency_of_an_ideal_solar_cell_0.5_μm_thick_by_direct_absorption_percent": 2.2}, "ground_state": {"method": "r²SCAN+U", "program": "dft", "energy_above_hull_meV_per_atom": 28, "magnetic_order": "antiferromagnetic"}, "notes_on_the_results": {"notes": ["Every transition is moved up by 1.72 eV, which makes the least direct gap 3.04 eV, as in HSE06. The band gap in HSE06 is 2.88 eV, and without phonons nothing is absorbed between the two.", "The transition across r²SCAN+U's least direct gap is weak: its Kane energy 2|p|²/m is 0.12 eV, as a mean over polarisations (0.35 along a, 0.00 along b and 0.00 along c). The first transition at that point whose mean Kane energy is 1 eV or more lies 2.46 eV higher. But absorption is strong just above that gap, so the transition across the least direct gap doesn't describe the edge.", "Some polarisation reaches 1 per μm at 3.04 eV, and each has done so by 4.43 eV. But they don't all reach it at once until 4.68 eV. By axis, it is first reached at 3.04 eV along a, 3.85 eV along b and 4.42 eV along c.", "Up to 10 eV, the mean ε₂, smoothed by 0.1 eV, has 6 peaks, of which the lowest in energy and the most prominent are 1.1 at 3.1 eV, 2.4 at 5.3 eV, 2.4 at 7.4 eV and 3.4 at 8.4 eV.", "Sunlight (AM1.5G) offers 2.6 mA/cm² above the band gap of 2.88 eV, of which a film 500 nm thick on a mirror, with no reflection at its front, absorbs 0.9 by direct transitions. With only the radiative loss of a perfect absorber with that gap, a film's efficiency would be 2.2%. That is as uncertain as the absorption near the edge.", "The shift exceeds the gap that it corrects, so the strength of the absorption near the edge is uncertain. Where that absorption is strong, the index is uncertain too, even at long wavelengths. In a magnet one shift for all transitions is crude, and those within an ion's own shell, which colour many such crystals, are missing. Its magnetic order, with its orbitals, has less symmetry than the given structure, and so adds to any difference between polarisations. Domains, or warmth, would average that part out.", "The remaining notes are on the crystal's structure and ground state.", "In rougher runs, whose k-points may differ, another magnetic order lies only 2.9 meV per Ag or Mn atom above the one that is given, and has a gap in r²SCAN+U that is about 0.3 eV narrower.", "The crystal has moments on Ag, which has no U, and in our tests on such compounds the gap in r²SCAN+U was typically a third of HSE06's."]}, "run_times": {"this_property": ["HSE06 single point with band energies (24 atoms, 30 k-points, bands at 10 k-points, spin-polarised): 96 s on 16 vCPUs (Intel Xeon).", "r²SCAN+U single point with independent-particle optics (24 atoms, 120 k-points, 60-point k-mesh for the optics, 189 bands, k·p interpolation between the k-points, spin-polarised): 47 s on 16 vCPUs (AMD EPYC).", "r²SCAN+U single point with independent-particle optics (24 atoms, 120 k-points, 1 k-point for the optics, 41 empty bands, spin-polarised): 36 s on 16 vCPUs (Intel Xeon).", "Together these used 48 vCPU-minutes."]}}